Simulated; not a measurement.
{"formula": "NiTiO3", "space_group": "P1", "property": "effective masses", "method": {"name": "r²SCAN+U without spin–orbit coupling or phonons, as the bare bands' conductivity masses, averaged over each edge's carriers at 300 K", "program": "The DFT code and BoltzTraP2 26.3.1"}, "notes": ["A carrier's mass is the harmonic mean over directions.", "The distance to the next band is the least at one k-point, among the states within 0.1 eV of the edge.", "A density-of-states mass is that of one band with both spins which would hold as many carriers.", "The moments are held in their order, which a real crystal may have lost at 300 K. Another order, even of nearly the same energy, can halve or double a heavy mass.", "Values are capped at 50 mₑ. A heavier mass is only rough, and the interpolation's noise can make it far too light.", "These masses can depend strongly on the U, and with the same U two codes differed by a quarter in one of our tests. Real carriers in such a crystal may hop as small polarons, which are left out.", "Coordinates of k are in the reciprocal axes of the conventional cell.", "The remaining notes are on the crystal's structure and ground state.", "In our tests on oxides of divalent Mn or Ni, the gap in r²SCAN with a U was mostly too narrow, by up to 1.8 eV.", "r²SCAN+U can choose the wrong magnetic order, or give one to a crystal that really has none."], "caution": "Some of these results are doubtful; see the notes after them.", "structure": {"cell": {"a": 5.041, "b": 5.443, "c": 25.07, "alpha": 93.48, "beta": 90.1, "gamma": 117.5}, "sites": [["Ni", "1a", 0, 0, 0], ["Ni", "1a", 0.0044, 1.002, 0.5001], ["Ni", "1a", 0.0103, 0.0092, 0.7517], ["Ni", "1a", 0.0697, 0.1331, 0.6164], ["Ni", "1a", 0.0649, 0.1305, 0.1172], ["Ni", "1a", 0.3291, 0.6603, 0.8363], ["Ni", "1a", 0.3347, 0.6657, 0.3337], ["Ni", "1a", 0.396, 0.7965, 0.951], ["Ni", "1a", 0.3996, 0.7969, 0.4507], ["Ni", "1a", 0.6666, 0.3324, 0.1672], ["Ni", "1a", 0.733, 0.4639, 0.2838], ["Ni", "1a", 0.7423, 0.4675, 0.7878], ["Ti", "1a", 0.0071, 0.0125, 0.249], ["Ti", "1a", 0.0521, 0.1137, 0.8657], ["Ti", "1a", 0.0591, 0.1141, 0.3675], ["Ti", "1a", 0.3393, 0.6795, 0.0826], ["Ti", "1a", 0.348, 0.6889, 0.5833], ["Ti", "1a", 0.3909, 0.781, 0.201], ["Ti", "1a", 0.4213, 0.8006, 0.7062], ["Ti", "1a", 0.6689, 0.3428, 0.9168], ["Ti", "1a", 0.6838, 0.344, 0.6707], ["Ti", "1a", 0.6753, 0.3446, 0.4153], ["Ti", "1a", 0.7239, 0.4518, 0.5331], ["Ti", "1a", 0.723, 0.4485, 0.0348], ["O", "1a", 0.002, 0.283, 0.3], ["O", "1a", 0.0654, 0.8432, 0.3203], ["O", "1a", 0.0712, 0.8417, 0.8195], ["O", "1a", 0.0762, 0.4875, 0.9034], ["O", "1a", 0.081, 0.4895, 0.4017], ["O", "1a", 0.1723, 0.7277, 0.521], ["O", "1a", 0.1699, 0.7292, 0.0214], ["O", "1a", 0.2282, 0.0704, 0.9309], ["O", "1a", 0.2314, 0.0698, 0.4311], ["O", "1a", 0.3216, 0.3128, 0.5501], ["O", "1a", 0.3176, 0.3087, 0.0514], ["O", "1a", 0.3341, 0.9499, 0.1335], ["O", "1a", 0.3445, 0.9644, 0.6299], ["O", "1a", 0.3974, 0.5102, 0.1538], ["O", "1a", 0.4128, 0.1562, 0.2352], ["O", "1a", 0.4224, 0.5147, 0.6527], ["O", "1a", 0.4447, 0.1663, 0.73], ["O", "1a", 0.506, 0.3958, 0.8546], ["O", "1a", 0.506, 0.3952, 0.3542], ["O", "1a", 0.5525, 0.723, 0.7647], ["O", "1a", 0.5635, 0.7366, 0.2648], ["O", "1a", 0.6513, 0.9717, 0.8849], ["O", "1a", 0.6539, 0.9751, 0.3845], ["O", "1a", 0.6702, 0.6168, 0.4662], ["O", "1a", 0.6662, 0.616, 0.9671], ["O", "1a", 0.7323, 0.1784, 0.4869], ["O", "1a", 0.7282, 0.1762, 0.9875], ["O", "1a", 0.7488, 0.8282, 0.5671], ["O", "1a", 0.7448, 0.8229, 0.0687], ["O", "1a", 0.8297, 0.0718, 0.6824], ["O", "1a", 0.8381, 0.062, 0.1877], ["O", "1a", 0.893, 0.41, 0.5999], ["O", "1a", 0.8955, 0.4033, 0.0983], ["O", "1a", 0.9869, 0.6321, 0.7106], ["O", "1a", 0.9858, 0.6418, 0.2179], ["O", "1a", 0.9995, 0.2941, 0.8026]], "relaxed_in": "r²SCAN+U (U = 2.4 eV on Ni and 1.4 eV on Ti)", "starting_structure": "a calculated one from the Materials Project"}, "values": {"electron_mass_mₑ": 11, "electron_masses_by_direction_mₑ": {"at 2° from a": 4.0, "at 4° from the normal to the ac plane": 42, "normal to the ab plane": "over 50"}, "electron_density_of_states_mass_mₑ": 4.7, "effective_density_of_conduction_states_at_300_K_per_cm3": 2.6e+20, "conduction_bottom_at": "zone-boundary point k = (0.5, 0, −0.5)", "distance_to_the_next_conduction_band_of_its_spin_eV": 0.06, "distance_to_the_conduction_bottom_of_the_other_spin_eV": 0.06, "hole_mass_mₑ": 6.9, "hole_masses_by_direction_mₑ": {"along [110]": 2.4, "at 4° from [1−10]": 46, "normal to the ab plane": "over 50"}, "hole_density_of_states_mass_mₑ": 4.3, "effective_density_of_valence_states_at_300_K_per_cm3": 2.2e+20, "valence_top_at": "near k = (−0.21, 0.22, 0.46)", "distance_to_the_next_valence_band_of_its_spin_eV": 0.32, "distance_to_the_valence_top_of_the_other_spin_eV": 0.25}, "ground_state": {"method": "r²SCAN+U", "program": "dft", "energy_above_hull_meV_per_atom": 15, "magnetic_order": "ferrimagnetic", "kind_of_order_is_decided_in_this_method": false}, "notes_on_the_results": {"notes": ["Electrons, whose edge lies at the zone-boundary point k = (0.5, 0, −0.5): 4.05 mₑ at 2° from a, 41.6 at 4° from the normal to the ac plane and over 86000 normal to the ab plane, with a harmonic mean of 11.1. Their density-of-states mass, that of one band with both spins which would hold as many carriers as all their valleys do, is 4.71 mₑ. At the edge's own wavevector, the next band of its spin lies 0.16 eV higher. Among the states within 0.1 eV of the edge, that vertical distance falls to about 0.06 eV. The other spin's edge lies about 0.06 eV higher.", "Holes, whose edge lies at a point near k = (−0.21, 0.22, 0.46): 2.43 mₑ along [110], 46.2 at 4° from [1−10] and over 100000 normal to the ab plane, with a harmonic mean of 6.92. Their density-of-states mass, that of one band with both spins which would hold as many carriers as all their valleys do, is 4.30 mₑ. At the edge's own wavevector, the next band of its spin lies 0.47 eV lower. Among the states within 0.1 eV of the edge, that vertical distance falls to about 0.32 eV. The other spin's edge lies about 0.25 eV lower.", "The remaining notes are on the crystal's structure and ground state.", "The crystal lies 15 meV per atom above another structure of this formula, a measured one (COD 9007389) in space group R-3.", "The magnetic order is undecided, since the lowest states are too close to rank with confidence."], "on_the_method": {"known_error": "We have no test on magnets or on bands as narrow as its electrons' and holes', whose masses depend strongly on the functional and the U, and whose real carriers often hop as small polarons."}}, "run_times": {"this_property": ["r²SCAN+U single point with band energies, 8 runs (60 atoms, 112 k-points, spin-polarised): from 8.8 min (bands at 120 k-points) to 17 min (bands at 160 k-points) on 16 vCPUs (Intel Xeon), summing to 1.7 h.", "BoltzTraP2, band interpolation and Boltzmann transport (60 atoms, 16 bands, 250 irreducible k-points): 5 s on 4 vCPUs (AMD EPYC).", "Together these used 28 vCPU-hours."]}}